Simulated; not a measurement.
{"formula": "Cs3KTh2Se6", "space_group": "C2/m", "property": "electric field gradients and quadrupole couplings", "method": {"name": "r²SCAN+rVV10", "program": "dft", "known_error": "In our tests on 74 crystals, 83 quadrupole couplings of various elements lay typically 10% from the measured ones, and within 25% four times in five, though small ones can be far off."}, "notes": ["The gradients are for atoms at rest. Vzz is the tensor's principal value of largest size. A coupling is the size of eQVzz/h, for the isotope's tabulated quadrupole moment Q (Stone, IAEA, INDC(NDS)-0833, 2021). A site's number counts its element's sites in the structure's order.", "Spin–orbit coupling is left out, which can move the gradients at and beside Th. In our tests it moved some heavy elements' by next to nothing, and Bi's in Bi₂Se₃ by over half.", "We haven't compared a gradient at Th with measurement, so the known error doesn't cover it.", "The remaining notes are on the crystal's structure and ground state.", "The gap in r²SCAN+rVV10 is typically 20 to 30% too narrow, by our tests."], "caution": "Some of these results are doubtful; see the notes after them.", "values": {"sites": {"Cs1": {"Vzz_1e21_V_per_m2": -15.3, "asymmetry": 0.87, "isotope": "133Cs", "quadrupole_coupling_size_MHz": 1.27, "highest_NQR_line_MHz": 0.249}, "Cs2": {"Vzz_1e21_V_per_m2": -9.19, "asymmetry": 0.86, "isotope": "133Cs", "quadrupole_coupling_size_MHz": 0.762, "highest_NQR_line_MHz": 0.15}, "K": {"Vzz_1e21_V_per_m2": 2.18, "asymmetry": 0.51, "Vzz_axis": "at 80° to its shortest bond (to Se)", "isotope": "39K", "quadrupole_coupling_size_MHz": 3.19, "highest_NQR_line_MHz": 1.66}, "Th": {"Vzz_1e21_V_per_m2": 15.0, "asymmetry": 0.58, "isotope": "229Th", "quadrupole_coupling_size_MHz": 1131, "highest_NQR_line_MHz": 321}, "Se1": {"Vzz_1e21_V_per_m2": -2.44, "asymmetry": 0.34}, "Se2": {"Vzz_1e21_V_per_m2": -2.12, "asymmetry": 0.24}, "Se3": {"Vzz_1e21_V_per_m2": 3.64, "asymmetry": 0.65}}}, "structure": {"cell": {"a": 20.994, "b": 4.421, "c": 9.836, "beta": 108.66}, "sites": [["Cs", "2a", 0, 0, 0], ["Cs", "4i", 0.3475, 0, 0.6724], ["K", "2c", 0, 0, 0.5], ["Th", "4i", 0.3338, 0, 0.1718], ["Se", "4i", 0.1728, 0, 0.6371], ["Se", "4i", 0.1813, 0, 0.0443], ["Se", "4i", 0.4715, 0, 0.2472]], "relaxed_in": "r²SCAN+rVV10", "starting_structure": "a calculated one from the Alexandria database"}, "ground_state": {"method": "r²SCAN+rVV10", "program": "dft", "energy_above_hull_meV_per_atom": 14, "magnetic_order": "none"}, "notes_on_the_results": {"notes": ["Where the asymmetry is near 1, Vzz's sign and axis say little."]}, "run_times": {"this_property": ["r²SCAN+rVV10 single point with electric field gradients (12 atoms, 96 k-points): 20 s on 16 vCPUs (Intel Xeon)."]}}